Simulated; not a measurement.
{"formula": "Sr2FeWO6", "space_group": "P2_1/c", "property": "barrier to an ion's migration", "of": {"ion": "O", "charge": -2, "mechanism": "vacancy", "path": "the easiest"}, "method": {"name": "r²SCAN+U (U = 2.5 eV on Fe and 3 eV on W) in a supercell, on paths from nudged elastic bands in the learned potential PET-OMat", "program": "The DFT code, with UPET 0.3.1 and ASE 3.30 for the paths", "known_error": "For doubly charged ions in magnets we have compared only two barriers with measurements, and r²SCAN+U was within the measured range for Co in CoO, and 0.4 eV above it for Ni in NiO, where half of that came from a saddle that ended in a higher electronic state."}, "notes": ["The barrier is the least energy, above the lowest form of one isolated vacancy, at which the hops that were found join into an endless path. The energy to make the vacancy, its binding to other defects, and zero-point motion are left out.", "The supercell has 80 atoms and repeats every 11.2 Å, with the crystal's lattice held. The vacancy is made by removing O²⁻, against a uniform background charge, so no polaron goes with it.", "The potential's own figures come from structures that the learned potential PET-OMat relaxed and DFT didn't. The potential was trained on PBE, and has no notion of charge.", "The limiting hop is that of DFT's path, and needn't be the one that sets the potential's own barrier.", "Within one search, any second potential only recalculates the energies, with no atom moved, and its figures aren't given here.", "An element's sites are numbered in the order in which the structure lists them.", "The search follows a limited number of forms and hops, and can miss a lower path.", "Fixed settings of the search for hops, unless a run says otherwise: BFGS relaxes the defect's forms to 0.015 eV/Å or for 150 steps, whichever comes first. Each hop is first relaxed halfway along, in up to 5 of the roomiest ways past the atoms in between. Only hops that may bear on a barrier, and a few more, get a band, by one of those ways. Another way gets one only if its middle lies below that band's top, so a lower way can be missed. A band starts with 5 to 9 images between its ends, and has springs of 1 eV/Å² and the improved tangent. FIRE moves it to 0.3 eV/Å or for 25 steps, and then, with its top image climbing and looser limits for the others, to 0.04 eV/Å or for 80 steps. A band that passes a resting place is split there. A top image that hasn't settled is then moved on its own, by BFGS. A hop is given up if its ends relax to other places, if over 0.12 eV/Å is left on its top image, or if an atom jumps over 2.2 Å between images. In a larger cell BFGS relaxes each form and saddle to 0.01 eV/Å or for 110 steps, with a saddle kept from moving along its unstable mode, or along its band if none is found. It counts as lost there if its fastest atom's distance to one of its 4 nearest neighbours changes by over 0.3 Å. Any band still running 120 minutes into the search is stopped, and so is any relaxation at 180 minutes.", "Fixed settings of the denser bands in PET-OMat: up to 12 hops that still have no saddle, and may decide the easiest path or the barrier that was asked for, get such bands from two starts, and keep the lower. Those have 7 to 35 images between their ends, whatever number the run has set, and springs of 5 eV/Å². FIRE moves them whole for up to 250 steps, and only then do their top images climb, by BFGS. They are given up 220 minutes into the search, and in this potential the search's other two limits on time are 180 minutes longer than usual.", "Fixed settings of DFT's correction of a hop: it takes up to 10 quasi-Newton steps, which start from the potential's force constants and move no atom over 0.2 Å. They end once the next is predicted to change the energy by under 0.02 eV, or 0.06 after the last that is allowed, and that change is added. A saddle whose first forces reach 0.15 eV/Å (rms) is also tested by a step off it, if any step is left.", "The values leave out spin–orbit coupling.", "The remaining notes are on the crystal's structure and ground state.", "In our tests on oxides, the gap in r²SCAN with a U missed measured ones by 0.5 eV on average, and was about as often too wide as too narrow.", "r²SCAN+U can choose the wrong magnetic order, or give one to a crystal that really has none."], "caution": "Some of these results are doubtful; see the notes after them.", "structure": {"cell": {"a": 5.695, "b": 5.674, "c": 9.721, "beta": 126.11}, "sites": [["Sr", "4e", 0.2533, 0.0246, 0.7488], ["Fe", "2a", 0, 0, 0], ["W", "2d", 0.5, 0, 0.5], ["O", "4e", 0.1982, 0.0058, 0.2584], ["O", "4e", 0.2718, 0.7102, 0.0318], ["O", "4e", 0.3219, 0.2367, 0.0298]], "relaxed_in": "r²SCAN+U (U = 2.5 eV on Fe and 3 eV on W)", "starting_structure": "a measured one from the Crystallography Open Database"}, "values": {"barrier_eV": 1.07, "path_crosses_the_crystal": "along a", "hops_calculated_in_DFT": [{"between": "O2 and O3", "length_Å": 3.08, "saddle_above_the_lowest_form_eV": 1.07}, {"between": "O2 and O1", "length_Å": 2.97, "saddle_above_the_lowest_form_eV": 1.12}, {"between": "O1 and O3", "length_Å": 2.96, "saddle_above_the_lowest_form_eV": 1.13}, {"between": "O1 and O3", "length_Å": 3.0, "direction": "along ⟨1 2 −2⟩", "saddle_above_the_lowest_form_eV": 1.15}, {"between": "O2 and O1", "length_Å": 2.99, "saddle_above_the_lowest_form_eV": 1.15}, {"between": "O2 and O3", "length_Å": 3.0, "saddle_above_the_lowest_form_eV": 1.17}], "energy_above_the_lowest_form_eV": {"O2": 0.0, "O1": 0.01, "O3": 0.06}, "neighbours_of_the_moving_ion": {"at_the_limiting_saddle": "1 Fe at 1.84 Å and 2 Sr at 2.33 Å", "nearest_other_atom_there": "O at 2.94 Å", "nearest_Fe_there_had_they_not_moved": "1.78 Å", "nearest_Fe_when_it_is_on_its_lattice_site": "1 at 2.15 Å"}, "by_the_learned_potential_alone": {"barrier_without_size_correction_eV": null, "energies_along_the_limiting_hop_without_size_correction_eV": [0.05, 0.13, 0.48, 1.39, 0.84, 0.16, 0.0], "limiting_hop_bows_by_Å": 0.3}}, "ground_state": {"method": "r²SCAN+U", "program": "dft", "energy_above_hull_meV_per_atom": 0, "magnetic_order": "antiferromagnetic"}, "notes_on_the_results": {"notes": ["Those differ slightly, which adds to the error of any difference between the runs, and can by itself fail a check.", "As the potential relaxes it in this supercell, without DFT, the vacancy is lowest at O3. It is 0.02 eV higher at O1 and 0.06 eV higher at O2.", "The potential's figures are counted from its own lowest form, which it puts 0.06 eV below the one that is lowest in r²SCAN+U.", "The path also needs 1 other kind of hop, with a lower saddle, which this calculation left to the potential.", "The barrier isn't corrected for the strain between the defect and its periodic copies, which is often worth 0.1 eV. The potential's correction, from a cell of 320 atoms (16.1 Å), wasn't applied, since the potential misses r²SCAN+U's energy for a form or saddle here by over 0.2 eV. With the larger cell's energies, the potential's own barrier would go from 1.25 to 1.48 eV. No elastic band was run there, and its forms and saddles were only relaxed again, so one of them may have turned into another. By a sum over point charges, the charge's interaction with its copies makes the barrier too high by about 0.5 eV divided by the static permittivity, which wasn't calculated.", "The supercell's net moment is 0.0 μB with the vacancy at rest, and 0.0 at the saddle. Each was started from one pattern of spins, and other states of the spins or orbitals, which weren't searched, could shift the barrier.", "On the potential's vacancy and saddle, r²SCAN+U found forces of 0.81 eV/Å (rms). Relaxing them in r²SCAN+U moved atoms by up to 0.31 Å. That took 5 steps for the vacancy and 4 steps for the saddle.", "Of 23 candidate hops, the potential has a finished band for 15. With no correction for the cell's size, it has the limiting hop's top at 1.39 eV. The lowest hops that this calculation left to the potential are one from O2 to O3, of 2.73 Å, with its top at 0.28 eV; one from O1 to O3, of 2.72 Å along ⟨122⟩, at 0.29 eV; one from O1 to O3, of 2.72 Å, at 0.31 eV. Those with no finished band include one from O3 to O3, of 3.61 Å, whose roughly relaxed middle lies at 1.86 eV.", "Joining hops into one network in all three directions takes 1.15 eV, by a calculation that rests partly on structures which only the potential relaxed.", "The potential's own barrier has no value, since the top of a hop that may decide the barrier changes from 1.25 to 1.48 eV between supercells of 80 and 320 atoms. Taken as they stand, its energies give 1.25 eV in this supercell. PET-OMat learned the oxides and fluorides of Fe and W with a Hubbard U. PET-OMat takes no spins as input, and learned mostly from parallel ones.", "The remaining notes are on the crystal's structure and ground state.", "The lowest calculated mixture of competing phases rests on the fitted energy of Fe, with which that metal's compounds are usually off by 0.1 eV for each of its atoms, and seldom by over 0.3. Alloys and other metal-rich compounds of Fe are left out in r²SCAN+U, and one of them might lower the mixture."]}, "run_times": {"this_property": ["The learned potential PET-OMat, relaxations and nudged elastic bands for a vacancy's hops, then single points of the smaller cell in MACE-MPA-0 (79 atoms, at least 15 paths, minima and saddles relaxed again with 319 atoms): 20 min on 16 vCPUs (Intel Xeon).", "The learned potential PET-OMat, finite-difference Hessian to precondition DFT's steps, 9 runs (79 atoms): 30 to 64 s each on 4 vCPUs, summing to 6.9 min.", "r²SCAN+U single point, 8 runs (79 atoms, 1 k-point, spin-polarised, charged cell): 2.5 to 9.6 min each on 4 vCPUs (Intel Xeon), summing to 34 min.", "r²SCAN+U single point, with its SCF unconverged, 36 runs (79 atoms, 1 k-point, spin-polarised, charged cell): 11 to 28 min each on 4 vCPUs (Intel Xeon), summing to 12 h.", "r²SCAN+U single point, 40 runs (79 atoms, 1 k-point, spin-polarised, charged cell): 2.5 to 13 min each on 16 vCPUs, summing to 3.8 h.", "r²SCAN+U single point, 2 runs (79 atoms, 1 k-point, spin-polarised, charged cell): 17 to 18 min each on 4 vCPUs (Intel Xeon).", "Together these used 118 vCPU-hours."]}}